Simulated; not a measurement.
{"formula": "MnNi3Zn2", "space_group": "P4/mmm", "property": "Bader charges", "method": {"name": "r²SCAN, with Bader's analysis of the density", "program": "our DFT code", "known_error": "In our tests on over 100 crystals, our DFT code's and VASP's mean charges of an element differed by 0.01 e in the median, and by about 0.3 e at most, in perchlorates, where our DFT code's match a calculation with all the electrons."}, "notes": ["Sites are numbered by element in the order of the structure's list, and are given only where an element's atoms differ by 0.05 e or more.", "A Bader charge is not an oxidation state: in a salt it's usually smaller, and in an alloy it also counts how the atoms share the space.", "Our own script averages the atoms' charges, and gives any maximum of the density on a bond between two like atoms of a non-metal or metalloid to those atoms.", "Electrons between the atoms, as in an electride, count as an atom's unless the density has a maximum there.", "The remaining notes are on the crystal's structure and ground state.", "r²SCAN can give a metal moments that are too large, or that the real one lacks, and can choose the wrong order."], "values": {"mean_charges_e": {"Mn": 0.61, "Ni": -0.35, "Zn": 0.22}, "charges_of_unlike_sites_e": {"Ni1": -0.24, "Ni2": -0.4}, "mean_basin_volumes_Å3": {"Mn": 10.8, "Ni": 12.5, "Zn": 11.3}}, "structure": {"cell": {"a": 2.887, "c": 8.52}, "sites": [["Mn", "1a", 0, 0, 0], ["Ni", "1d", 0.5, 0.5, 0.5], ["Ni", "2h", 0.5, 0.5, 0.1686], ["Zn", "2g", 0, 0, 0.3354]], "relaxed_in": "r²SCAN", "starting_structure": "a calculated one from the Alexandria database"}, "ground_state": {"method": "r²SCAN", "program": "our DFT code", "energy_above_hull_meV_per_atom": 19, "magnetic_order": "ferromagnetic"}, "run_times": {"this_property": ["Our DFT code, r²SCAN single point with Bader charges (6 atoms, 1,152 k-points, spin-polarised): 74 s on 4 vCPUs (AMD EPYC)."]}}